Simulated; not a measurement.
{"formula": "Mg5CrRh6", "space_group": "Immm", "property": "orbital make-up of the electronic states", "method": {"name": "r²SCAN, with Löwdin's projections of the states", "program": "our DFT code", "known_error": "In our tests on 61 crystals, our DFT code and VASP agreed within 0.05 eV on a centre and 1 point on a share nine times in ten, but another choice of orbitals often changes a share by 10 to 60% of itself, and typically moves a centre by 0.1 eV, or by 0.3 for an early metal's d and 0.7 for a metal's p."}, "notes": ["Our DFT code projects the states on free atoms' orbitals, made orthogonal by Löwdin's method, and our own script averages over energy, so counts and shares are approximate.", "A shell's centre is the mean energy of the middle 80% of its filled states, over all its element's atoms, and its marks are the means around their 10% and 90% points. Its count includes its share of the bonds, so a formally empty shell has one too.", "Energies are from the Fermi level, and states are counted down to −12 eV, or −17 for Cr 3d. A shell may have gaps between its marks, so its centre is a mean and needn't be a level. Weight in a distant band can pull a mark far out, and the centre too.", "Densities of states are of both spins, and are converged to about 5%, except beside narrow peaks and in dips. Those at the Fermi level are averaged over about 0.1 eV, so beside a steep edge they take in its tail.", "The rest of the states lies in shells that aren't named, such as most elements' outer s, or in no orbital, as between the atoms. Most metals' empty p shells aren't projected on, so their neighbours' counts and shares take in part of that weight.", "The remaining notes are on the crystal's structure and ground state.", "r²SCAN puts the magnetic metals Cr, Fe and Co too low in energy beside many of their compounds, so one that has been made can seem unstable, most of all where that element is among its competing phases.", "r²SCAN can give a metal moments that are too large, or that the real one lacks, and can choose the wrong order."], "values": {"filled_shells": {"Cr 3d": {"electrons_per_atom": 4.8, "centre_eV": -2.1, "lower_mark_eV": -4.0, "upper_mark_eV": -0.4}, "Rh 4d": {"electrons_per_atom": 8.7, "centre_eV": -2.09, "lower_mark_eV": -3.7, "upper_mark_eV": -0.7}}, "states_at_the_fermi_level_per_eV_per_atom": 0.48, "mean_states_per_eV_per_atom_in_ranges_from_the_fermi_level": {"−1.5 to 0 eV": 1.27, "−0.3 to 0 eV": 0.51, "0 to 0.3 eV": 0.5, "0 to 1.5 eV": 0.35}, "shares_at_the_fermi_level_percent": {"Rh 4d": 54, "Cr 3d": 15, "the rest": 31}, "states_at_the_fermi_level_per_eV_per_atom_of_its_element": {"Cr 3d": 0.86, "Rh 4d": 0.52}}, "structure": {"cell": {"a": 4.335, "b": 6.16, "c": 13.016}, "sites": [["Mg", "2a", 0, 0, 0], ["Mg", "4i", 0, 0, 0.3317], ["Mg", "4j", 0.5, 0, 0.1664], ["Cr", "2d", 0.5, 0, 0.5], ["Rh", "4h", 0, 0.2411, 0.5], ["Rh", "8l", 0, 0.2548, 0.1627]], "relaxed_in": "r²SCAN", "starting_structure": "a guess, made by putting other elements into another crystal's structure, and relaxing or resizing it with learned potentials"}, "ground_state": {"method": "r²SCAN", "program": "our DFT code", "energy_above_hull_meV_per_atom": 5, "magnetic_order": "antiferromagnetic"}, "notes_on_the_results": {"notes": ["Within 1.5 eV of the Fermi level the density of states, per eV and atom and averaged over about 0.1 eV, is highest (1.87) at −1.20 eV. Within 1.5 eV of the Fermi level it is lowest (0.18) at +1.05 eV."]}, "run_times": {"this_property": ["Our DFT code, r²SCAN single point with density of states (24 atoms, 245 k-points, 1,152-point k-mesh for the density of states, spin-polarised): 2.8 min on 16 vCPUs (AMD EPYC)."]}}